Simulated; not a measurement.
{"formula": "RbNa2Sn2I7", "space_group": "Imm2", "property": "orbital make-up of the electronic states", "method": {"name": "r²SCAN+rVV10, with Löwdin's projections of the states", "program": "our DFT code", "known_error": "In our tests on 61 crystals, our DFT code and VASP agreed within 0.05 eV on a centre and 1 point on a share nine times in ten, but another choice of orbitals often changes a share by 10 to 60% of itself, and typically moves a centre by 0.1 eV, or by 0.3 for an early metal's d and 0.7 for a metal's p."}, "notes": ["Our DFT code projects the states on free atoms' orbitals, made orthogonal by Löwdin's method, and our own script averages over energy, so counts and shares are approximate.", "A shell's centre is the mean energy of the middle 80% of its filled states, over all its element's atoms, and its marks are the means around their 10% and 90% points. Its count includes its share of the bonds, so a formally empty shell has one too.", "Energies are from the valence-band top, and states are counted down to −17 eV. A shell may have gaps between its marks, so its centre is a mean and needn't be a level. Weight in a distant band can pull a mark far out, and the centre too.", "The shares of the highest filled and the lowest empty state are means over any states that are degenerate with them. Those within 0.3 eV can differ, since a flatter band nearby can outweigh that state.", "The rest of the states lies in shells that aren't named, such as most elements' outer s, or in no orbital, as between the atoms. Most metals' empty p shells aren't projected on, so their neighbours' counts and shares take in part of that weight.", "These states are calculated without spin–orbit coupling, which would split I 5p, Rb 4p and Sn 5p.", "The remaining notes are on the crystal's structure and ground state.", "With spin–orbit coupling a gap in r²SCAN+rVV10 is usually too narrow, so it needn't be nearer the real one than the gap without."], "caution": "The crystal's structure or ground state is in some doubt; see the notes after the results.", "structure": {"cell": {"a": 6.271, "b": 24.536, "c": 6.304}, "sites": [["Rb", "2a", 0, 0, 0], ["Na", "4d", 0, 0.2506, 0.4407], ["Sn", "4d", 0, 0.3755, 0.9483], ["I", "2b", 0, 0.5, 0.9096], ["I", "4d", 0, 0.1189, 0.4368], ["I", "4d", 0, 0.2461, 0.941], ["I", "4d", 0, 0.3825, 0.4264]], "relaxed_in": "r²SCAN+rVV10", "starting_structure": "a calculated one from the Alexandria database"}, "values": {"filled_shells": {"Rb 4p": {"electrons_per_atom": 6.0, "centre_eV": -11.69, "lower_mark_eV": -11.7, "upper_mark_eV": -11.7}, "Sn 5s": {"electrons_per_atom": 1.9, "centre_eV": -6.14, "lower_mark_eV": -9.1, "upper_mark_eV": -1.0}, "Sn 5p": {"electrons_per_atom": 1.8, "centre_eV": null, "lower_mark_eV": null, "upper_mark_eV": -1.9}, "I 5p": {"electrons_per_atom": 5.4, "centre_eV": -2.55, "lower_mark_eV": -4.0, "upper_mark_eV": -1.6}}, "shares_within_0.3_eV_of_the_valence_band_top_percent": {"I 5p": 56, "Sn 5s": 29, "Sn 5p": 12, "the rest": 3}, "shares_within_0.3_eV_of_the_conduction_band_bottom_percent": {"Sn 5p": 79, "I 5p": 8, "Sn 5s": 1, "the rest": 12}, "shares_of_the_highest_filled_state_percent": {"I 5p": 63, "Sn 5s": 33, "Sn 5p": 3, "the rest": 1}, "shares_of_the_lowest_empty_state_percent": {"Sn 5p": 85, "I 5p": 2, "the rest": 13}}, "ground_state": {"method": "r²SCAN+rVV10", "program": "our DFT code", "energy_above_hull_meV_per_atom": 36, "magnetic_order": "none"}, "notes_on_the_results": {"notes": ["Part of Sn 5p lies far down, among the s bands, which pull its lower mark down to −12.4 eV, and can pull its centre too, which comes out at −4.48 eV, so neither is given as a value.", "The highest energy at which Rb 4p holds most of the states is −11.66 eV, and the next band begins 3.55 eV above that.", "The remaining notes are on the crystal's structure and ground state.", "The crystal's relaxation moved far from the starting structure.", "At its size, the gap in r²SCAN+rVV10 is typically 20 to 40% too narrow, by our tests, and can be under half the real one."]}, "run_times": {"this_property": ["Our DFT code, r²SCAN+rVV10 single point with density of states (12 atoms, 4×4×4 k-mesh, 9×9×9 k-mesh for the density of states): 72 s on 16 vCPUs (AMD EPYC)."]}}